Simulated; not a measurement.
{"formula": "Ti2CoRhBi2", "space_group": "Pm", "property": "electric field gradients and quadrupole couplings", "method": {"name": "r²SCAN", "program": "dft", "known_error": "In our tests on 74 crystals, 83 quadrupole couplings of various elements lay typically 10% from the measured ones, and within 25% four times in five, though small ones can be far off."}, "notes": ["The gradients are for atoms at rest. Vzz is the tensor's principal value of largest size. A coupling is the size of eQVzz/h, for the isotope's tabulated quadrupole moment Q (Stone, IAEA, INDC(NDS)-0833, 2021, and for Bi arXiv:2503.19488). A site's number counts its element's sites in the structure's order. The gradients are calculated with harder PAW data than usual, which can change the gradients at elements other than Bi by about a tenth.", "Spin–orbit coupling is left out, which can move the gradients at and beside Bi. In our tests it moved some heavy elements' by next to nothing, and Bi's in Bi₂Se₃ by over half.", "The remaining notes are on the crystal's structure and ground state.", "r²SCAN puts the magnetic metals Cr, Fe and Co too low in energy beside many of their compounds, so one that has been made can seem unstable, most of all where that element is among its competing phases."], "caution": "Some of these results are doubtful; see the notes after them.", "values": {"sites": {"Ti1": {"Vzz_1e21_V_per_m2": 0.44, "asymmetry": 0.21, "isotope": "49Ti", "quadrupole_coupling_size_MHz": 2.63, "highest_NQR_line_MHz": 0.562}, "Ti2": {"Vzz_1e21_V_per_m2": 0.54, "asymmetry": 0.0, "isotope": "49Ti", "quadrupole_coupling_size_MHz": 3.23, "highest_NQR_line_MHz": 0.692}, "Ti3": {"Vzz_1e21_V_per_m2": 0.3, "asymmetry": 0.73, "isotope": "49Ti", "quadrupole_coupling_size_MHz": 1.81, "highest_NQR_line_MHz": 0.365}, "Ti4": {"Vzz_1e21_V_per_m2": 0.2, "asymmetry": 0.66, "isotope": "49Ti", "quadrupole_coupling_size_MHz": 1.19, "highest_NQR_line_MHz": 0.244}, "Ti5": {"Vzz_1e21_V_per_m2": 0.26, "asymmetry": 0.38, "isotope": "49Ti", "quadrupole_coupling_size_MHz": 1.56, "highest_NQR_line_MHz": 0.329}, "Ti6": {"Vzz_1e21_V_per_m2": -0.47, "asymmetry": 0.21, "isotope": "49Ti", "quadrupole_coupling_size_MHz": 2.82, "highest_NQR_line_MHz": 0.603}, "Ti7": {"Vzz_1e21_V_per_m2": 0.152, "asymmetry": 0.35, "isotope": "49Ti", "quadrupole_coupling_size_MHz": 0.906, "highest_NQR_line_MHz": 0.192}, "Ti8": {"Vzz_1e21_V_per_m2": -0.122, "asymmetry": 0.13, "isotope": "49Ti", "quadrupole_coupling_size_MHz": 0.73, "highest_NQR_line_MHz": 0.156}, "Co1": {"Vzz_1e21_V_per_m2": -0.26, "asymmetry": 0.46, "isotope": "59Co", "quadrupole_coupling_size_MHz": 2.67, "highest_NQR_line_MHz": 0.56}, "Co2": {"Vzz_1e21_V_per_m2": -0.27, "asymmetry": 0.63, "isotope": "59Co", "quadrupole_coupling_size_MHz": 2.71, "highest_NQR_line_MHz": 0.556}, "Co3": {"Vzz_1e21_V_per_m2": -0.94, "asymmetry": 0.02, "isotope": "59Co", "quadrupole_coupling_size_MHz": 9.56, "highest_NQR_line_MHz": 2.05}, "Co4": {"Vzz_1e21_V_per_m2": -0.73, "asymmetry": 0.09, "isotope": "59Co", "quadrupole_coupling_size_MHz": 7.44, "highest_NQR_line_MHz": 1.59}, "Rh1": {"Vzz_1e21_V_per_m2": 0.138, "asymmetry": 0.19}, "Rh2": {"Vzz_1e21_V_per_m2": -0.125, "asymmetry": 1.0}, "Rh3": {"Vzz_1e21_V_per_m2": -0.183, "asymmetry": 0.02}, "Rh4": {"Vzz_1e21_V_per_m2": 0.4, "asymmetry": 0.46}, "Bi1": {"Vzz_1e21_V_per_m2": -3.93, "asymmetry": 0.11, "Vzz_axis": "towards a neighbouring Co", "isotope": "209Bi", "quadrupole_coupling_size_MHz": 40.1, "highest_NQR_line_MHz": 6.68}, "Bi2": {"Vzz_1e21_V_per_m2": -2.08, "asymmetry": 0.13, "Vzz_axis": "towards a neighbouring Co", "isotope": "209Bi", "quadrupole_coupling_size_MHz": 21.2, "highest_NQR_line_MHz": 3.54}, "Bi3": {"Vzz_1e21_V_per_m2": 2.18, "asymmetry": 0.88, "Vzz_axis": "at 87° to its shortest bond (to Co)", "isotope": "209Bi", "quadrupole_coupling_size_MHz": 22.2, "highest_NQR_line_MHz": 3.46}, "Bi4": {"Vzz_1e21_V_per_m2": -1.81, "asymmetry": 0.21, "Vzz_axis": "along c (towards a neighbouring Co)", "isotope": "209Bi", "quadrupole_coupling_size_MHz": 18.4, "highest_NQR_line_MHz": 3.06}, "Bi5": {"Vzz_1e21_V_per_m2": 2.96, "asymmetry": 0.64, "Vzz_axis": "along c", "isotope": "209Bi", "quadrupole_coupling_size_MHz": 30.2, "highest_NQR_line_MHz": 4.87}, "Bi6": {"Vzz_1e21_V_per_m2": 0.55, "asymmetry": 0.6, "Vzz_axis": "at 26° to its shortest bond (to Co)", "isotope": "209Bi", "quadrupole_coupling_size_MHz": 5.57, "highest_NQR_line_MHz": 0.902}, "Bi7": {"Vzz_1e21_V_per_m2": -2.43, "asymmetry": 0.58, "Vzz_axis": "towards a neighbouring Rh", "isotope": "209Bi", "quadrupole_coupling_size_MHz": 24.8, "highest_NQR_line_MHz": 4.01}, "Bi8": {"Vzz_1e21_V_per_m2": -1.79, "asymmetry": 0.32, "Vzz_axis": "along b", "isotope": "209Bi", "quadrupole_coupling_size_MHz": 18.2, "highest_NQR_line_MHz": 3.01}}}, "structure": {"cell": {"a": 7.491, "b": 4.314, "c": 14.355, "beta": 99.86}, "sites": [["Ti", "1a", 0, 0, 0], ["Ti", "1a", 0.2445, 0, 0.7494], ["Ti", "1a", 0.4931, 0, 0.4921], ["Ti", "1a", 0.7522, 0, 0.2503], ["Ti", "1b", 0.245, 0.5, 0.2503], ["Ti", "1b", 0.493, 0.5, 0.9996], ["Ti", "1b", 0.7464, 0.5, 0.7482], ["Ti", "1b", 0.9956, 0.5, 0.4913], ["Co", "1a", 0.0605, 0, 0.1883], ["Co", "1a", 0.3059, 0, 0.9374], ["Co", "1a", 0.81, 0, 0.4307], ["Co", "1b", 0.306, 0.5, 0.4305], ["Rh", "1a", 0.5578, 0, 0.6844], ["Rh", "1b", 0.0579, 0.5, 0.6856], ["Rh", "1b", 0.5604, 0.5, 0.1867], ["Rh", "1b", 0.8104, 0.5, 0.9371], ["Bi", "1a", 0.1223, 0, 0.3717], ["Bi", "1a", 0.3617, 0, 0.1216], ["Bi", "1a", 0.6105, 0, 0.8753], ["Bi", "1a", 0.868, 0, 0.6137], ["Bi", "1b", 0.131, 0.5, 0.8765], ["Bi", "1b", 0.367, 0.5, 0.6139], ["Bi", "1b", 0.6229, 0.5, 0.3768], ["Bi", "1b", 0.8832, 0.5, 0.1278]], "relaxed_in": "r²SCAN", "starting_structure": "a calculated one from the Open Quantum Materials Database"}, "ground_state": {"method": "r²SCAN", "program": "dft", "energy_above_hull_meV_per_atom": 10, "magnetic_order": "none"}, "notes_on_the_results": {"notes": ["By Löwdin's projections, Bi1's p orbital along the axis of Vzz holds 1.27 electrons, and the two across it 1.27 each on average; Bi5's p orbital along the axis of Vzz holds 1.24 electrons, and the two across it 1.25 each on average; Bi7's p orbital along the axis of Vzz holds 1.26 electrons, and the two across it 1.26 each on average. These counts move charge from anions to cations, so they compare only between sites with like neighbours, and to about 0.03 electron. In our tests an imbalance of under 0.2 electron followed the gradient poorly.", "Where the asymmetry is near 1, Vzz's sign and axis say little.", "The remaining notes are on the crystal's structure and ground state.", "The ground state's band edges weren't searched for again with spin–orbit coupling, so its gap with that may be too wide.", "Spin–orbit coupling narrows the gap in r²SCAN little, if at all. In our tests on such compounds of Pb, Bi or Po, that gap was typically 20 to 30% narrower than HSE06's, which may itself be too wide."]}, "run_times": {"this_property": ["r²SCAN single point with electric field gradients (24 atoms, 100 k-points, 800 eV cutoff): 3.3 min on 16 vCPUs (AMD EPYC).", "r²SCAN single point (24 atoms, 100 k-points): 82 s on 16 vCPUs (AMD EPYC).", "Together these used 74 vCPU-minutes."]}}